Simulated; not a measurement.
{"formula": "Cs2NbF6", "space_group": "P-3m1", "property": "phonon spectrum", "method": {"name": "harmonic phonons by finite displacements in r²SCAN", "program": "The DFT code for the forces and phonopy 4.13 for the interpolation, with our own scripts for the force constants and sums", "known_error": "In our tests of r²SCAN on magnetic insulators, mostly with a U, the highest optical frequency at Γ, without any longitudinal shift, was typically 1% from the measured one and at worst 35% (17 crystals), and the entropy, which lacks the spins' part, up to 22% too low (4)."}, "notes": ["The force constants are from frozen waves at 4 distinct wavevectors, on a superlattice that is at least 9 Å across.", "The LO–TO splitting is from Born charges and ε∞ found by perturbation theory with PBEsol+U, on the crystal as relaxed in PBEsol+U, with a U of 3.5 eV on Nb, so the longitudinal modes and the highest frequency are less sure than the rest.", "The optical frequencies at Γ are without the shift of the longitudinal modes.", "On a superlattice under 10 Å across the displacements may be off by 5% or more, since it has few of the long waves on which they rest.", "The sums over the modes are given whether or not the crystal survives to each temperature, and leave out anharmonicity, thermal expansion and the spins' part.", "An instability between the calculated wavevectors could be missed, as could a weak one to a uniform strain.", "The Debye temperature is that of a Debye spectrum with the same mean frequency, and can lie far from the usual one, which rests on the sound waves.", "The dispersion's lines are in the reciprocal axes of the conventional cell, and run from Γ up to the wave that doubles the primitive cell. A point with * is interpolated, which is least sure for the lowest branches, and can make a real mode imaginary. At ζ = 0 the longitudinal modes have their shift for that direction. On a superlattice under 10 Å across, a low mode with * can be off by half or more, as one was in our test of HfVGe.", "The remaining notes are on the crystal's structure and ground state.", "r²SCAN can choose the wrong magnetic order, or give one to a crystal that really has none."], "caution": "The crystal's structure or ground state is in some doubt; see the notes after the results.", "values": {"has_imaginary_modes": false, "highest_frequency_cm-1": 587, "optical_frequencies_at_gamma_cm-1": [60, 65, 66, 66, 78, 80, 80, 83, 83, 139, 139, 173, 192, 228, 232, 232, 253, 253, 304, 304, 477, 514, 514, 580], "highest_longitudinal_frequency_at_gamma_cm-1": 587, "frequencies_at_zone_boundary_cm-1": {"M": [40, 48, 48, 51, 54, 70, 74, 80, 82, 84, 88, 94, 138, 147, 181, 187, 228, 228, 239, 255, 264, 294, 355, 461, 515, 579, 581], "L": [44, 45, 53, 55, 63, 67, 76, 78, 82, 87, 88, 88, 112, 118, 176, 207, 211, 232, 248, 256, 273, 324, 368, 490, 507, 522, 577], "A": [49, 49, 58, 58, 65, 73, 73, 76, 78, 79, 79, 79, 115, 115, 169, 218, 219, 238, 238, 255, 255, 331, 331, 506, 506, 530, 580]}, "dispersion_cm-1": {"(ζ, 0, 0)": {"ζ = 0": [0, 0, 0, 60, 65, 66, 66, 78, 79, 79, 83, 117, 139, 146, 173, 192, 228, 232, 232, 253, 265, 304, 304, 477, 514, 580, 587], "ζ = 1/4*": [24, 26, 46, 58, 61, 62, 70, 74, 80, 85, 87, 109, 138, 147, 177, 189, 228, 230, 235, 254, 265, 299, 329, 470, 515, 580, 584], "ζ = 1/2": [40, 48, 48, 51, 54, 70, 74, 80, 82, 84, 88, 94, 138, 147, 181, 187, 228, 228, 239, 255, 264, 294, 355, 461, 515, 579, 581]}, "(ζ, ζ, 0)": {"ζ = 0": [0, 0, 0, 60, 65, 66, 66, 78, 79, 79, 83, 117, 139, 146, 173, 192, 228, 232, 232, 253, 265, 304, 304, 477, 514, 580, 587], "ζ = 1/3*": [44, 47, 47, 58, 58, 59, 80, 83, 83, 84, 89, 89, 143, 143, 183, 187, 228, 233, 233, 260, 260, 325, 325, 459, 552, 552, 579], "ζ = 1/2": [40, 48, 48, 51, 54, 70, 74, 80, 82, 84, 88, 94, 138, 147, 181, 187, 228, 228, 239, 255, 264, 294, 355, 461, 515, 579, 581]}, "(0, 0, ζ)": {"ζ = 0": [0, 0, 0, 60, 65, 66, 66, 79, 79, 83, 83, 103, 139, 139, 173, 215, 228, 232, 232, 253, 253, 304, 304, 514, 514, 540, 580], "ζ = 1/4*": [30, 30, 45, 63, 65, 65, 71, 74, 74, 83, 83, 97, 127, 127, 171, 214, 225, 235, 235, 254, 254, 317, 317, 510, 510, 535, 580], "ζ = 1/2": [49, 49, 58, 58, 65, 73, 73, 76, 78, 79, 79, 79, 115, 115, 169, 218, 219, 238, 238, 255, 255, 331, 331, 506, 506, 530, 580]}}, "density_of_states": {"bin_width_cm-1": 40, "percent_of_modes": [3, 28, 16, 5, 6, 11, 9, 2, 5, 0, 0, 2, 5, 3, 5]}, "mean_frequency_cm-1": 202, "mean_frequency_by_element_cm-1": {"Cs": 62, "Nb": 240, "F": 242}, "debye_temperature_of_the_mean_frequency_K": 387, "widest_gap_cm-1": 91, "branch_groups": [{"branches": 14, "range_cm-1": [0, 147], "kinetic_energy_percent": {"F": 47, "Cs": 43, "Nb": 11}}, {"branches": 7, "range_cm-1": [169, 273], "kinetic_energy_percent": {"F": 91}}, {"branches": 2, "range_cm-1": [294, 368], "kinetic_energy_percent": {"F": 99}}, {"branches": 4, "range_cm-1": [459, 587], "kinetic_energy_percent": {"F": 77, "Nb": 23}}], "zero_point_energy_meV_per_atom": 37.5, "vibrational_free_energy_meV_per_atom": {"50 K": 36, "100 K": 31, "200 K": 9, "298 K": -23, "600 K": -162, "1000 K": -404}, "vibrational_entropy_J_per_K_mol_atoms": {"50 K": 6.2, "100 K": 14.6, "200 K": 26.8, "298 K": 35.4, "600 K": 51.7, "1000 K": 64.2}, "isochoric_heat_capacity_J_per_K_mol_atoms": {"50 K": 9.3, "100 K": 15.0, "200 K": 20.2, "298 K": 22.3, "600 K": 24.2, "1000 K": 24.7}, "isochoric_specific_heat_at_298_K_J_per_g_K": 0.425, "mean_on_site_force_constant_N_per_m": {"Cs": 34, "Nb": 524, "F": 93}, "rms_displacement_along_one_axis_at_298_K_Å": {"Cs": 0.143, "Nb": 0.119, "F": 0.171}, "rms_displacement_along_one_axis_at_0_K_Å": {"Cs": 0.048, "Nb": 0.042, "F": 0.077}, "rms_displacement_by_axis_at_298_K_Å": {"Cs": {"c": 0.145, "perpendicular to c": 0.142}, "Nb": {"c": 0.127, "perpendicular to c": 0.115}, "F": {"c": 0.168, "perpendicular to c": 0.172}}}, "structure": {"cell": {"a": 6.422, "c": 4.855}, "sites": [["Cs", "2d", "1/3", "2/3", 0.3003], ["Nb", "1a", 0, 0, 0], ["F", "6i", 0.1532, 0.8468, 0.7888]], "relaxed_in": "r²SCAN", "starting_structure": "a calculated one from the Materials Project"}, "ground_state": {"method": "r²SCAN", "program": "dft", "energy_above_hull_meV_per_atom": 0, "magnetic_order": "antiferromagnetic", "kind_of_order_is_decided_in_this_method": false}, "notes_on_the_results": {"notes": ["The zone's boundary is listed only where a wave doubles the cell. The softest mode there has 46% of its kinetic energy on Cs, 28% on F and 26% on Nb, and moves the atoms mostly perpendicular to c.", "The forces are those of its calculated antiferromagnetic order at 0 K.", "The remaining notes are on the crystal's structure and ground state.", "Learned potentials relaxed some other structures of this formula and put them higher, and DFT didn't calculate them, so one may still be lower.", "The magnetic order is undecided, since the lowest states are too close to rank with confidence.", "The gap depends on the order: in r²SCAN and on the same k-points, another state, with a net moment of 1.0 μB per formula unit, has a gap that is 0.08 eV narrower.", "Without a U, the gap in r²SCAN of a compound with moments on an open d shell can be several times too narrow."]}, "run_times": {"this_property": ["r²SCAN single point, 32 runs (spin-polarised): from 14 s (18 atoms, 240 k-points) to 1.9 min (36 atoms, 120 k-points) on 16 vCPUs (AMD EPYC), summing to 43 min.", "PBEsol+U single point, 5 runs (18 atoms, spin-polarised): from 7 s (36 k-points) to 74 s (144 k-points) on 4 vCPUs (Intel Xeon), summing to 2.2 min.", "PBEsol+U search for the lowest filling of the orbitals, 2 runs (18 atoms, 9 k-points, spin-polarised, light settings): 2 to 16 s each on 4 vCPUs (Intel Xeon).", "PBEsol+U relaxation (18 atoms, 36 k-points, spin-polarised, 5 steps): 7 s on 16 vCPUs (Intel Xeon).", "PBEsol+U single point with band energies, 2 runs (18 atoms, 144 k-points, spin-polarised): 10 s (bands at 61 k-points) and 14 s (bands at 47 k-points) on 16 vCPUs (Intel Xeon).", "PBEsol+U DFPT permittivity and Born charges with their ground state (18 atoms, 75 k-points, further k-points of its own for the field's response, spin-polarised): 45 s on 16 vCPUs (AMD EPYC).", "phonopy, phonon spectrum and thermal properties from given force constants (9 atoms): 2 s on 4 vCPUs (Intel Xeon).", "phonopy, phonon density of states from given force constants (9 atoms): 2 s on 4 vCPUs (AMD EPYC).", "phonopy, phonon dispersion from given force constants (9 atoms): 1 s on 4 vCPUs (Intel Xeon).", "Together these used 12 vCPU-hours."]}}